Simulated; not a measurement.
{"formula": "CsNaNbF6", "space_group": "P-31c", "property": "Bader charges", "method": {"name": "r²SCAN, with Bader's analysis of the density", "program": "our DFT code", "known_error": "In our tests on over 100 crystals, our DFT code's and VASP's mean charges of an element differed by 0.01 e in the median, and by about 0.3 e at most, in perchlorates, where our DFT code's match a calculation with all the electrons."}, "notes": ["A Bader charge is not an oxidation state: in a salt it's usually smaller, and in an alloy it also counts how the atoms share the space.", "Our own script averages the atoms' charges, and gives any maximum of the density on a bond between two like atoms of a non-metal or metalloid to those atoms.", "The remaining notes are on the crystal's structure and ground state.", "r²SCAN can choose the wrong magnetic order, or give one to a crystal that really has none."], "caution": "The crystal's structure or ground state is in some doubt; see the notes after the results.", "values": {"mean_charges_e": {"Cs": 0.96, "Na": 0.91, "Nb": 2.71, "F": -0.76}, "mean_basin_volumes_Å3": {"Cs": 37.9, "Na": 8.3, "Nb": 10.7, "F": 17.8}}, "structure": {"cell": {"a": 5.911, "c": 12.275}, "sites": [["Cs", "2b", 0, 0, 0], ["Na", "2c", "1/3", "2/3", 0.25], ["Nb", "2d", "2/3", "1/3", 0.25], ["F", "12i", 0.0371, 0.3969, 0.6631]], "relaxed_in": "r²SCAN", "starting_structure": "a calculated one from the Alexandria database"}, "ground_state": {"method": "r²SCAN", "program": "our DFT code", "energy_above_hull_meV_per_atom": 33, "magnetic_order": "ferromagnetic", "kind_of_order_is_decided_in_this_method": false}, "notes_on_the_results": {"notes": ["The basins leave out 12% of the cell, where the density is under 0.001 electrons per bohr³.", "The remaining notes are on the crystal's structure and ground state.", "The magnetic order is undecided, since the lowest states are too close to rank with confidence.", "Without a U, the gap in r²SCAN of a compound with moments on an open d shell can be several times too narrow."]}, "run_times": {"this_property": ["Our DFT code, r²SCAN single point with Bader charges (18 atoms, 147 k-points, spin-polarised): 11 s on 16 vCPUs (AMD EPYC)."]}}